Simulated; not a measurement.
{"formula": "Ag2CuF4", "space_group": "Cmmm", "property": "Bader charges", "method": {"name": "r²SCAN+U (U = 3 eV on Cu), with Bader's analysis of the density", "program": "our DFT code", "known_error": "In our tests on over 100 crystals, our DFT code's and VASP's mean charges of an element differed by 0.01 e in the median, and by about 0.3 e at most, in perchlorates, where our DFT code's match a calculation with all the electrons."}, "notes": ["A Bader charge is not an oxidation state: in a salt it's usually smaller, and in an alloy it also counts how the atoms share the space.", "Our own script averages the atoms' charges, and gives any maximum of the density on a bond between two like atoms of a non-metal or metalloid to those atoms.", "The remaining notes are on the crystal's structure and ground state.", "In our tests on five chlorides and bromides, the gap in r²SCAN with a U was up to 1.5 eV too narrow. We have tested no fluoride, whose gap may be several eV too narrow.", "r²SCAN+U can choose the wrong magnetic order, or give one to a crystal that really has none.", "Where Cu is beyond divalent, the gap and the moments can be false: r²SCAN with a U gave both to LaCuO₃, whose films are paramagnetic metals (Wang et al., arXiv:2504.07369, 2025)."], "caution": "The crystal's structure or ground state is in some doubt; see the notes after the results.", "values": {"mean_charges_e": {"Ag": 0.78, "Cu": 1.42, "F": -0.74}, "mean_basin_volumes_Å3": {"Ag": 20.3, "Cu": 8.7, "F": 13.2}}, "structure": {"cell": {"a": 7.724, "b": 9.223, "c": 3.148}, "sites": [["Ag", "4e", 0.25, 0.25, 0], ["Cu", "2c", 0.5, 0, 0.5], ["F", "4g", 0.3192, 0, 0], ["F", "4j", 0, 0.2954, 0.5]], "relaxed_in": "r²SCAN+U (U = 3 eV on Cu)", "starting_structure": "a calculated one from the Alexandria database"}, "ground_state": {"method": "r²SCAN+U", "program": "our DFT code", "energy_above_hull_meV_per_atom": 54, "magnetic_order": "ferromagnetic", "kind_of_order_is_decided_in_this_method": false}, "notes_on_the_results": {"notes": ["The basins leave out 9% of the cell, where the density is under 0.001 electrons per bohr³.", "The remaining notes are on the crystal's structure and ground state.", "The crystal lies 54 meV per atom above another structure of this formula, one from our own calculations in space group P2_1/c.", "The magnetic order is undecided, since the lowest states are too close to rank with confidence."]}, "run_times": {"this_property": ["Our DFT code, r²SCAN+U single point with Bader charges (7 atoms, 324 k-points, spin-polarised): 41 s on 4 vCPUs (AMD EPYC)."]}}